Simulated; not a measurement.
{"formula": "ZnS", "space_group": "F-43m", "property": "relaxed structure and ground state", "method": {"name": "r²SCAN+rVV10", "program": "dft", "in_general": "The crystal is relaxed with density functional theory in a plane-wave PAW code, using r²SCAN+rVV10, with spin. That is r²SCAN, a meta-GGA functional, with the nonlocal rVV10 term for dispersion forces. DFT starts from a learned potential's guess (PET-MAD or PET-OMat) where that lies near the starting structure, and from the starting structure too where the guess goes far. A few collinear magnetic orders are tried wherever a moment survives, and the relaxation keeps the starting symmetry unless such an order lowers it. All this is at 0 K, for perfectly ordered crystals, without zero-point energy, spin–orbit coupling or a Hubbard U."}, "values": {"volume_Å3_per_atom": 19.34, "density_g_per_cm3": 4.18, "formation_energy_eV_per_atom": -0.973, "cohesive_energy_eV_per_atom": 3.35, "band_gap_eV": 2.7, "least_direct_gap_eV": 2.7, "magnetic_order": "none"}, "structure": {"cell": {"a": 5.369}, "sites": [["Zn", "4a", 0, 0, 0], ["S", "4c", 0.25, 0.25, 0.25]], "relaxed_in": "r²SCAN+rVV10", "starting_structure": "a measured one from the Crystallography Open Database", "before_relaxation": {"space_group": "F-43m", "cell": {"a": 5.409}, "sites": [["Zn", "4a", 0, 0, 0], ["S", "4c", 0.25, 0.25, 0.25]]}}, "measured": ["Measured at an unlisted temperature: a = 5.409 Å (Skinner, American Mineralogist 46, 1399, 1961; COD 9000107). The relaxed volume is 2.2% smaller."], "notes_on_the_results": {"notes": ["Relaxed ZnS: space group F-43m, 2 atoms in the primitive cell, 19.34 Å³ per atom, 4.18 g/cm³", "Neighbours: Zn has 4 S at 2.32 Å [ZnS₄ tetrahedron]. S has 4 Zn at 2.32 Å. The shortest Zn–Zn distance is 3.80 Å.", "Formation energy: −0.973 eV per atom, from hcp Zn (space group P6_3/mmc) and orthorhombic S₈ (space group Fddd).", "Cohesive energy: 3.35 eV per atom, from free atoms. The elements' own are Zn 1.68, S 3.08. The calculated values leave out spin–orbit coupling.", "Magnetism: no moments survive from a start with parallel spins.", "Band gap (r²SCAN+rVV10): 2.70 eV, direct, at Γ."]}, "run_times": {"this_calculation": ["r²SCAN+rVV10 single point, 2 runs (2 atoms): 5 s (1,024 k-points) and 7 s (6×6×6 k-mesh, spin-polarised) on 4 vCPUs (Intel Xeon).", "r²SCAN+rVV10 relaxation (2 atoms, 6×6×6 k-mesh, 4 steps): 10 s on 4 vCPUs (Intel Xeon).", "r²SCAN+rVV10 single point with band energies, 2 runs (2 atoms, 6×6×6 k-mesh): 2 s (bands at 2 k-points) and 8 s (bands at 68 k-points) on 4 vCPUs (Intel Xeon).", "Together these used 2.1 vCPU-minutes."]}}